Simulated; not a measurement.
{"formula": "In2Te2Se", "space_group": "Cc", "property": "second-order optical susceptibility", "method": {"name": "r²SCAN perturbation theory to third order, for the electrons at low frequency with the ions held, on the structure from r²SCAN+rVV10", "program": "The DFT code, with our own scripts for the figures over directions", "known_error": "In our tests on CdTe, ZnGeP₂, GaAs and ZnO, whose gaps in r²SCAN are under 1.5 eV, the largest entries were 1.2, 1.2, 1.35 and 3.2 times those measured with infrared light (ZnO's by Zu et al., arXiv:2304.14532), and a smaller entry was far rougher."}, "notes": ["The response has local fields but no excitons, and keeps r²SCAN's own gap, which is about 1.3 eV on its k-mesh, though a mesh can miss the band edges.", "d is half of χ⁽²⁾, in Voigt's notation with x along a, y along b and z normal to both. Symmetry, and Kleinman's at low frequency, gives the entries that aren't listed, and all change sign in the inverted crystal.", "A powder's d is Kurtz and Perry's root mean square over orientations, which ignores phase matching. The largest d is a size, without its sign.", "The values leave out spin–orbit coupling.", "The remaining notes are on the crystal's structure and ground state.", "The gap in r²SCAN+rVV10 is typically 20 to 30% too narrow, by our tests.", "With spin–orbit coupling a gap in r²SCAN+rVV10 is usually too narrow, so it needn't be nearer the real one than the gap without."], "structure": {"cell": {"a": 7.445, "b": 12.829, "c": 7.536, "beta": 109.44}, "sites": [["In", "4a", 0, 0.0895, 0], ["In", "4a", 0.046, 0.2575, 0.5094], ["Te", "4a", 0.1494, 0.2773, 0.9034], ["Te", "4a", 0.1939, 0.076, 0.3937], ["Se", "4a", 0.1397, 0.4185, 0.3629]], "relaxed_in": "r²SCAN+rVV10", "starting_structure": "a calculated one, made by putting other elements into a structure from the Materials Project or the Crystallography Open Database and relaxing it with the learned potential PET-OMat"}, "values": {"powder_d_pm_per_V": 75.6, "largest_d_with_pump_and_harmonic_polarised_alike_pm_per_V": 145, "light_polarised_for_that_d": "at θ = 2° from z and φ = 180° from x", "d_pm_per_V": {"d33": 145, "d12": 68.2, "d11": -46.0, "d31": -36.9, "d32": -35.8, "d13": -8.7}, "refractive_indices_for_light_polarised": {"along b": 2.804, "at θ = 44° from z and φ = 0° from x": 2.835, "at θ = 46° from z and φ = 180° from x": 2.888}, "miller_ratio_pm_per_V": 0.213}, "ground_state": {"method": "r²SCAN+rVV10", "program": "dft", "energy_above_hull_meV_per_atom": 11, "magnetic_order": "none"}, "notes_on_the_results": {"notes": ["Miller's ratio is the powder's d over the cube of the mean linear susceptibility. The run bounds its own numerical error at 0.03 pm/V in an entry of d."]}, "run_times": {"this_property": ["r²SCAN DFPT Raman tensors and χ⁽²⁾ with their ground state (10 atoms, 3×3×3 k-mesh, 7×7×7 k-mesh for the density and further k-points of its own for the field's response): 17 min on 16 vCPUs (AMD EPYC)."]}}